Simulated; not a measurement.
{"formula": "Cs4VCl6", "space_group": "P4/mnc", "property": "magnetic ground state among collinear orders", "method": {"name": "r²SCAN+U+rVV10 (U = 1 eV on V)", "program": "dft", "known_error": "On oxides and halides with a U in our tests, it told rightly whether a magnet has a net moment or is an antiferromagnet in 158 of 184, missed measured ordered moments by 0.3 μB on average, and gave an order to 10 of 11 that really have none. Its competing phases and elements may have used any of our builds. Put on one zero, their energies agreed within 0.13 meV per atom in nine of ten, but about one magnetic run in fifty ended in another state."}, "notes": ["The moments are spins alone, and a site's is that within a sphere whose radius is about 0.4 of its atom's shortest bond.", "In our tests on five chlorides and bromides, the gap in r²SCAN with a U was up to 1.5 eV too narrow."], "caution": "Some of these results are doubtful; see the notes after them.", "structure": {"cell": {"a": 8.968, "c": 9.644}, "sites": [["Cs", "8g", 0.1567, 0.6567, 0.25], ["V", "2a", 0, 0, 0], ["Cl", "4e", 0, 0, 0.2601], ["Cl", "8h", 0.1006, 0.2704, 0]], "relaxed_in": "r²SCAN+U+rVV10 (U = 1 eV on V)", "starting_structure": "a calculated one from the Alexandria database"}, "values": {"magnetic_order": "ferromagnetic", "kind_of_order_is_decided_in_this_method": false, "net_moment_μB_per_formula_unit": 3.0, "magnetisation_T": 0.09, "site_moments_μB": {"V": 2.51}, "list_of_orders": [{"order": "spins opposed in all of the V–V pairs at 7.97 Å", "energy_meV_per_magnetic_atom": 0.0}, {"order": "spins opposed in half of the V–V pairs at 7.97 Å", "energy_meV_per_magnetic_atom": 0.0}, {"order": "parallel spins", "energy_meV_per_magnetic_atom": 0}, {"order": "no moments", "energy_meV_per_magnetic_atom": 3332}]}, "ground_state": {"method": "r²SCAN+U+rVV10", "program": "dft", "energy_above_hull_meV_per_atom": 64}, "notes_on_the_results": {"notes": ["By their coarse meshes of k-points, the list's energies can be several meV off.", "The magnetic order is undecided, since the lowest states are too close to rank with confidence. One of them has opposed spins and no net moment, and the values are for another. The spins lie 8.0 Å or more apart and hardly couple, so they would be paramagnetic at all but the lowest temperatures.", "This is the lowest state found from four collinear starts. The list's distances and energies, per V, are from rougher runs with fewer k-points, on the structure relaxed from parallel spins. With the full k-points, and relaxed only where that promised a gain, the best other state lies within 0.1 meV per V of it. The gap depends on the order: in r²SCAN+U+rVV10 and on the same k-points, another state, with opposed spins and no net moment, has a gap that is 0.08 eV wider. In the list, the state at +3332 is a metal."]}}